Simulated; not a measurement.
{"formula": "Na2SnGe2O6(OH)2", "space_group": "P-1", "property": "band gap", "method": {"name": "HSE06, without phonons or spin–orbit coupling, but for the values that name the coupling", "program": "dft"}, "notes": ["The change that spin–orbit coupling makes to the gap is from HSE06 made self-consistent with it.", "Coordinates of k are in the reciprocal axes of the conventional cell."], "values": {"band_gap_eV": 4.84, "gap_type": "indirect, but nearly direct", "valence_top_at": "zone-boundary point k = (0.5, 0, 0)", "conduction_bottom_at": "Γ", "least_direct_gap_eV": 4.86, "least_direct_gap_at": "Γ", "band_gap_with_spin_orbit_eV": 4.84, "least_direct_gap_with_spin_orbit_eV": 4.87}, "structure": {"cell": {"a": 5.537, "b": 5.867, "c": 11.365, "alpha": 88, "beta": 79.7, "gamma": 75.77}, "sites": [["Na", "2i", -0.009, 0.8244, 0.6504], ["Na", "2i", 0.2617, 0.4203, 0.062], ["Sn", "1a", 0, 0, 0], ["Sn", "1f", 0.5, 0, 0.5], ["Ge", "2i", 0.1783, 0.2837, 0.7497], ["Ge", "2i", 0.3261, 0.5604, 0.3748], ["O", "2i", 0.1322, 0.5582, 0.2662], ["O", "2i", 0.1644, 0.0637, 0.1406], ["O", "2i", 0.1576, 0.2526, 0.903], ["O", "2i", 0.2467, 0.8323, 0.4466], ["O", "2i", 0.2802, 0.3219, 0.4627], ["O", "2i", 0.2945, 0.0249, 0.6687], ["O", "2i", 0.3135, 0.7388, 0.938], ["O", "2i", 0.3595, 0.496, 0.7079], ["H", "2i", 0.3414, 0.982, 0.1256], ["H", "2i", 0.3131, 0.7011, 0.8557]], "relaxed_in": "r²SCAN", "starting_structure": "a calculated one from the Materials Project"}, "ground_state": {"method": "r²SCAN", "program": "dft", "energy_above_hull_meV_per_atom": 0, "band_gap_eV": 3.65, "band_gap_with_spin_orbit_eV": 3.65, "magnetic_order": "none"}, "notes_on_the_results": {"on_the_method": {"known_error": "In our tests on crystals other than halides to which it gave 4 to 6 eV, HSE06 missed 14 measured band gaps by 0.4 eV on average, nearly always too narrow, and 28 edges of absorption by as much, either way."}}, "run_times": {"this_property": ["HSE06 single point with band energies, 2 runs (30 atoms): 26 s (12 k-points, bands at 1 k-point) and 32 s (18 k-points, bands at 7 k-points) on 16 vCPUs (AMD EPYC).", "HSE06+SOC single point with band energies (30 atoms, 12 k-points, bands at 1 k-point): 1.7 min on 32 vCPUs (AMD EPYC).", "Together these used 69 vCPU-minutes."]}}